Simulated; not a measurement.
{"step": "cyclo[CH2CH2CH2CH2CH2]* → cyclo[CH2CH2CH2CH2CH]* + H*", "face": "NiAl(100)", "about": "Part of a network of reactions for the thermal atomic layer deposition of NiAl on itself. The slab was cut from the crystal at rev-vdW-DF2's lattice (a = 2.881 Å), and is 8.6 Å thick, with its lowest 57% of atoms held and Al outermost. In rev-vdW-DF2 its surface energy is 26% above that of the lowest face that was tried, (110), at chemical potentials midway between those of the film's equilibria with its two neighbouring solids. In rev-vdW-DF2's tests of this slab with Cl, CO and an adatom, a finer k-mesh than the energies' moved an energy of adsorption by up to 0.02 eV (1.4%), a wider cell (where the site was the same) by 0.007 eV (0.4%), and more held layers by 0.03 eV (1.9%), where the percentages are of those energies' mean size.", "method": "Plane-wave PAW DFT in our DFT code. rev-vdW-DF2 made the structures and vibrations, from starts that learned potentials proposed, and r²SCAN+rVV10, optB88-vdW and RPBE are single points on those structures. optB88-vdW is close kin to rev-vdW-DF2, so their agreement shows little, and RPBE has no dispersion, so it binds large fragments too weakly. A star marks what is adsorbed. Each fragment is alone in its cell on a clean face, where a film that grows is crowded and rough. Energies are electronic, with no zero-point energy unless they say so. The slab is Al48Ni36, with its lowest 48 atoms held, in a cell of 1.00 nm² by 27.5 Å, with a dipole correction. Its k-mesh is 2×2 shifted for structures and 3×3 shifted for energies, which are extrapolated from a Gaussian smearing of 0.2 eV. Each energy had a search for lower electronic states. rev-vdW-DF2's also tested for a magnet, and the other methods have spin only where it found one. Wavenumbers are with the slab held still, so by the reduced mass the stretch of a bond to one of its atoms is too low, by up to about half where that atom is much the lighter. Reactants and products are each at their lowest found, and apart, from runs that aren't among those timed here. Free molecules and solids were relaxed in rev-vdW-DF2 too, in cells and meshes of their own, and each method has one cutoff for them and the slab. Atoms count as bonded within 1.22 times the sum of their covalent radii plus 0.1 Å, and hollows of different stacking aren't told apart.", "search": "The learned potential PET-MAD began 18 scans and 40 guesses with the bonds half made, and refined the lowest, which it also tried at 24 other places. Another learned potential climbed from 32 copies of the lowest tops. DFT tried 4 of the lowest paths, and a lower one may exist. Moves between sites and conformers are taken to be faster than the step. One calculator jumped between all these structures, which is the likely cause of any warning on its trajectory's energy.", "known_errors": ["Against 15 barriers of small molecules on Ru, Rh, Ir and NiAl, derived from measurements (three are those of functionals that match molecular beams, one of them RPBE), the mean absolute error was 0.41 eV (46% of the mean size) in rev-vdW-DF2, 0.50 (55%) in r²SCAN+rVV10, 0.35 (39%) in optB88-vdW and 0.16 (18%) in RPBE. On average rev-vdW-DF2 put the 7 from the gas 0.56 eV (77%) too low, the 5 splittings on the surface 0.29 eV (31%) too low and the 3 recombinations 0.28 eV (22%) too high. In rev-vdW-DF2, 29 differences between them of over 0.2 eV (0.87 on average) were 58% off, and 86% had the right sign. So rev-vdW-DF2 missed our pass mark (0.2 eV and 25%, with differences under 50% off and 85% right in sign). RPBE met it. Trends between faces are barely tested. No measured case had a halogen, a precursor or a large ligand, or was on Mo or a silicide.", "A random 162 steps were searched again on PET-MAD alone, about three times as hard and from another seed. In rev-vdW-DF2 its top was over 0.1 eV lower (about 14% of a typical barrier) in 24, and that much higher in 11. Only 10 of the lower ones were converged saddles that lead to the products, and those were at most 0.5 eV lower.", "As a test of the program alone, VASP made r²SCAN+rVV10 single points on the same structures for 1099 steps of smaller fragments without spin. Its barriers differed from our DFT code's by a mean 0.004 eV (0.6% of their mean size), and by at most 0.03."], "outcome": "The top is a saddle that was converged on DFT's forces, with a negative curvature along its mode. DFT relaxations from its two sides gave the structures before and after it. Those could stop at 0.05 eV/Å, so either may be a shelf and no true minimum.", "top_above_the_reactants_eV": {"rev-vdW-DF2": 0.81, "r²SCAN+rVV10": 0.82, "optB88-vdW": 0.86, "RPBE": 1.03, "range": "0.22 eV, 25% of their mean size (0.05 eV without RPBE)"}, "top_above_the_free_molecule_eV": {"rev-vdW-DF2": 0.41, "r²SCAN+rVV10": 0.43, "optB88-vdW": 0.39, "RPBE": 1.21, "range": "0.82 eV, 134% of their mean size (0.04 eV without RPBE)", "signs": "agree"}, "reaction_energy_eV": {"rev-vdW-DF2": -0.62, "r²SCAN+rVV10": -0.71, "optB88-vdW": -0.67, "RPBE": -0.35, "range": "0.36 eV, 61% of their mean size (0.09 eV without RPBE)", "signs": "agree"}, "rates": {"about": "By transition-state theory, at kT/h over the highest in free energy of the top and the two sides, with no tunnelling, diffusion or count of equivalent paths. Where two fragments meet, a constant is per site, and is to be multiplied by both coverages. The adsorbate's atoms vibrate harmonically on a rigid slab, with imaginary modes and those under 50 cm⁻¹ raised to that, which understates the entropy of what is loosely bound.", "°C": [200, 300, 400], "forward": {"rev-vdW-DF2_zero_point_change_to_the_top_eV": -0.16, "rev-vdW-DF2_prefactor_over_the_top_at_300_°C_per_s": "3.4e+11", "log10_rate_constant_per_s": {"rev-vdW-DF2": [4.6, 5.8, 6.7], "r²SCAN+rVV10": [4.5, 5.7, 6.6], "optB88-vdW": [4.0, 5.3, 6.3], "RPBE": [2.2, 3.8, 5.0], "range": [2.4, 2.0, 1.7], "range_without_RPBE": [0.6, 0.5, 0.4]}}, "backward": {"rev-vdW-DF2_zero_point_change_to_the_top_eV": -0.01, "rev-vdW-DF2_prefactor_over_the_top_at_300_°C_per_s": "6.5e+12", "log10_rate_constant_per_s": {"rev-vdW-DF2": [-2.3, 0.3, 2.2], "r²SCAN+rVV10": [-3.4, -0.6, 1.4], "optB88-vdW": [-3.5, -0.6, 1.4], "RPBE": [-1.8, 0.7, 2.6], "range": [1.7, 1.3, 1.2], "range_without_RPBE": [1.2, 0.9, 0.8]}}, "from_the_gas": {"about": "Of an ideal gas that is trapped at every collision, and then either leaves or takes this step, on 15 sites a nm².", "collisions_per_site_and_s_at_10_Pa": [9600.0, 8800.0, 8100.0], "log10_chance_per_collision": {"rev-vdW-DF2": [-7.0, -6.4, -5.9], "r²SCAN+rVV10": [-7.2, -6.6, -6.1], "optB88-vdW": [-6.9, -6.3, -5.8], "RPBE": [-15.6, -13.5, -12.0], "range": [8.7, 7.2, 6.2], "range_without_RPBE": [0.3, 0.3, 0.3]}}}, "in_rev-vdW-DF2": {"apart": {"cyclo[CH2CH2CH2CH2CH2]*": "no bond to the slab", "cyclo[CH2CH2CH2CH2CH]*": "C to 1 Al", "H*": "H to 1 Al"}, "along_the_path": {"before": {"eV_against_the_top_on_the_structures_mesh": -0.86, "parting_C4–H5_Å": 1.11, "bonded": "no bond to the slab"}, "top": {"eV_against_the_top_on_the_structures_mesh": 0.0, "parting_C4–H5_Å": 1.5, "bonded": "C to 1 Al; H to 2 Al"}, "after": {"eV_against_the_top_on_the_structures_mesh": -1.29, "parting_C4–H5_Å": 3.23, "bonded": "C to 1 Al; H to 1 Al"}}, "at_the_top": {"bonds_to_the_slab_Å": {"C4–Al(s)": [2.19], "H5–Al(s)": [1.87, 1.95]}, "own_bonds_Å": {"C1–C4": 1.55, "C4–C7": 1.54, "C7–C10": 1.54, "C1–C13": 1.54, "C10–C13": 1.53}, "bader_charge_e": -0.83, "bader_charges_e": {"C1": 0.03, "C4": -0.44, "C7": 0.03, "C10": 0.04, "C13": 0.04}, "work_function_eV": {"clean": 4.22, "with_it": 3.88}, "largest_move_of_a_slab_atom_Å": 0.12, "wavenumbers_cm-1": "1209i 43 45 79 103 163 173 265 381 543 627 807 842 855 866 878 893 930 981 998 1012 1048 1128 1148 1166 1205 1222 1240 1265 1283 1286 1298 1416 1418 1436 1448 2707 2856 2887 2934 2942 2956 2961 2992 3001", "structure_Å": "C1 0.00 0.00 3.14; H2 0.18 -0.95 2.60; H3 0.98 0.39 3.46; C4 -0.72 1.05 2.26; H5 -1.40 0.04 1.39; H6 -0.04 1.92 2.09; C7 -1.95 1.54 3.06; H8 -2.86 1.02 2.71; H9 -2.12 2.62 2.93; C10 -1.65 1.13 4.51; H11 -0.98 1.87 4.97; H12 -2.56 1.07 5.13; C13 -0.93 -0.21 4.35; H14 -0.39 -0.53 5.25; H15 -1.67 -1.00 4.11; Al(s) -0.66 1.13 0.07; Al(s) -2.21 -1.19 0.10"}}, "notes": ["In RPBE the reactant lies above the free molecule at this structure, so that method's rates here mean little.", "No barrier was sought between the gas and its adsorbed state."], "run_times": ["a search for a fragment's poses with the learned potential PET-MAD (99 atoms): 661 s on 16 vCPUs (Intel Xeon).", "a search for a step's saddles with the learned potential PET-MAD (99 atoms): 1,230 s on 16 vCPUs (Intel Xeon).", "rev-vdW-DF2 search for a saddle and its ends in our DFT code, with the learned potential PET-MAD choosing the steps, 2 runs (99 atoms): 558 to 1,656 s each on 16 vCPUs (AMD EPYC, Intel Xeon).", "rev-vdW-DF2 relaxation of a slab in our DFT code (84 atoms): 53 s on 16 vCPUs (Intel Xeon).", "rev-vdW-DF2 single point on a slab in our DFT code, with a search for lower electronic states, 3 runs (84 to 99 atoms): 37 to 360 s each on 16 vCPUs (AMD EPYC, Intel Xeon).", "r²SCAN+rVV10 single point on a slab in our DFT code, with a search for lower electronic states, 2 runs (84 to 99 atoms): 130 to 152 s each on 16 vCPUs (AMD EPYC).", "optB88-vdW single point on a slab in our DFT code, with a search for lower electronic states, 2 runs (84 to 99 atoms): 43 to 73 s each on 16 vCPUs (AMD EPYC, Intel Xeon).", "RPBE single point on a slab in our DFT code, with a search for lower electronic states, 2 runs (84 to 99 atoms): 35 to 44 s each on 16 vCPUs (AMD EPYC, Intel Xeon).", "searches for saddles and their ends with a learned potential, and not DFT (99 atoms): 24 s on one shared H100.", "rev-vdW-DF2 force constants of an adsorbate by finite differences in our DFT code, 3 runs (99 atoms): 769 to 1,402 s each on 16 vCPUs (Intel Xeon)."]}